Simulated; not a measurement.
{"formula": "K2Tl3InI6", "space_group": "C2/m", "property": "relaxed structure and formation energy", "method": {"name": "r²SCAN+rVV10", "program": "our DFT code"}, "notes": ["A learned potential took the relaxation's first steps, and DFT finished it. No distortion of lower symmetry was looked for, except any that an order of spins or orbitals brings, so the crystal may be unstable against one.", "The values with spin–orbit coupling rest on a further run, with no atom moved. All the others leave it out. In our tests on six compounds, our DFT code and VASP differed by 0.01 eV per atom on average in the coupling's effect on the formation energy.", "The hull is built from a list of measured and predicted phases of these elements, in the same method. Most of those were relaxed by a learned potential and then loosely by DFT, which in a few left the potential's cell as it was.", "Without spin–orbit coupling, which lowers free atoms of Tl, Pb, Bi and Po, the cohesive energy is too high.", "A label such as Tl1 counts that element's sites, in the structure's order.", "The formation energy is relative to bcc K, hcp Tl, fcc In and solid I₂.", "Our list of phases has no other structure of this formula, so none was compared.", "Without spin–orbit coupling, the gap in r²SCAN+rVV10 of a halide of Tl or Pb is typically about 10% too narrow.", "With spin–orbit coupling a gap in r²SCAN+rVV10 is usually too narrow, so it needn't be nearer the real one than the gap without."], "structure": {"cell": {"a": 21.49, "b": 4.911, "c": 9.871, "beta": 103.47}, "sites": [["K", "4i", 0.3338, 0, 0.1664], ["Tl", "2a", 0, 0, 0], ["Tl", "4i", 0.3329, 0, 0.6654], ["In", "2c", 0, 0, 0.5], ["I", "4i", 0.1659, 0, 0.5849], ["I", "4i", 0.1671, 0, 0.0835], ["I", "4i", 0.5002, 0, 0.7481]], "relaxed_in": "r²SCAN+rVV10", "before_relaxation": {"source": "a calculated one from the Alexandria database", "space_group": "C2/m", "cell": {"a": 21.916, "b": 5.02, "c": 10.052, "beta": 103.31}, "sites": [["K", "4i", 0.3341, 0, 0.1688], ["Tl", "2a", 0, 0, 0], ["Tl", "4i", 0.3324, 0, 0.6674], ["In", "2c", 0, 0, 0.5], ["I", "4i", 0.1656, 0, 0.5818], ["I", "4i", 0.1668, 0, 0.0822], ["I", "4i", 0.4996, 0, 0.7476]]}}, "values": {"formation_energy_eV_per_atom": -0.989, "energy_above_hull_meV_per_atom": 24, "cohesive_energy_eV_per_atom": 2.68, "band_gap_eV": 2.32, "gap_is_direct": true, "least_direct_gap_eV": 2.32, "density_g_per_cm3": 5.14, "volume_Å3_per_atom": 42.22, "magnetic_order": "none", "formation_energy_with_spin_orbit_eV_per_atom": -0.939, "band_gap_with_spin_orbit_eV": 2.13, "least_direct_gap_with_spin_orbit_eV": 2.13, "dimensions_of_bonding": 3, "is_polar": false, "nearest_neighbours_Å": {"In–I": 3.47, "K–I": 3.47, "Tl–I": 3.49}, "neighbours": {"K": "6 I (3 at 3.47 and 3 at 3.48 Å) [KI₆ octahedron]", "Tl1 and Tl2": "6 I at 3.49 to 3.50 Å [TlI₆ octahedron]", "In": "6 I at 3.47 Å [InI₆ octahedron]", "I1": "1 In at 3.47 Å, 2 K at 3.47 Å and 3 Tl at 3.49 Å", "I2": "3 K at 3.48 Å and 3 Tl at 3.49 Å", "I3": "2 In at 3.47 Å, 1 K at 3.47 Å and 3 Tl at 3.50 Å"}, "lowest_mixture_of_other_formulas": [{"formula": "TlI", "space_group": "Cmcm", "share_of_atoms": 0.5, "formation_energy_eV_per_atom": -0.724, "structure_is_from": "the Materials Project"}, {"formula": "KI", "space_group": "Fm-3m", "share_of_atoms": 0.333, "formation_energy_eV_per_atom": -1.693, "structure_is_from": "the Materials Project"}, {"formula": "InI", "space_group": "Cmcm", "share_of_atoms": 0.167, "formation_energy_eV_per_atom": -0.522, "structure_is_from": "the Materials Project"}], "energy_above_that_mixture_meV_per_atom": 24}, "notes_on_the_results": {"notes": ["Through its 6 I, Tl1 shares edges with 6 Tl and 2 In, and corners with 4 In. Through its 6 I, Tl2 shares edges with 6 Tl and 2 In, and a corner with 1 In. Through its 6 I, In shares edges with 6 Tl and 2 In, and corners with 6 Tl. That count leaves out K.", "No moments survive from a start with parallel spins.", "The band gap is direct, at the zone-boundary point k = (1, 0, 0). Here k is in the reciprocal axes of the conventional cell."], "on_the_method": {"known_error": "On compounds with a large volume per atom in our tests, it missed measured formation enthalpies by 0.06 eV per atom and volumes by 1.7% on average. Its competing phases and elements may have used any of our builds. Put on one zero, their energies agreed within 0.13 meV per atom in nine of ten, but about one magnetic run in fifty ended in another state."}}, "run_times": {"relaxation_and_ground_state": ["The learned potential PET-MAD, first guess at the structure, which DFT may not use (12 atoms): 9 s on 4 vCPUs (AMD EPYC).", "Our DFT code, r²SCAN+rVV10 single point, 2 runs (12 atoms): 13 s (15 k-points) and 33 s (24 k-points, spin-polarised) on 4 vCPUs (Intel Xeon).", "Our DFT code, r²SCAN+rVV10 relaxation, 2 runs (12 atoms): 13 s (96 k-points, 2 steps) and 16 s (24 k-points, 6 steps) on 16 vCPUs (Intel Xeon).", "Our DFT code, r²SCAN+rVV10 single point with band energies, 2 runs (12 atoms, 24 k-points): 10 s (bands at 35 k-points) and 15 s (bands at 60 k-points) on 16 vCPUs (Intel Xeon).", "Our DFT code, r²SCAN+rVV10 single point with band energies (12 atoms, 24 k-points, bands at 15 k-points): 25 s on 4 vCPUs (Intel Xeon).", "Our DFT code, r²SCAN+rVV10+SOC single point with band energies, 2 runs (12 atoms, 15 k-points): 25 s (bands at 9 k-points) and 35 s (with a search for the band edges over many further k-points) on 16 vCPUs (Intel Xeon).", "Together these used 36 vCPU-minutes."]}}